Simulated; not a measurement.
{"formula": "SrMgCr(PO4)2", "space_group": "P-1", "property": "band gap", "method": {"name": "HSE06, without phonons or spin–orbit coupling", "program": "dft", "known_error": "In our tests on 44 magnetic insulators of 3d metals, HSE06 missed the measured gap, mostly an edge of absorption, by 0.7 eV on average, and was usually too wide."}, "notes": ["Excitations within a partly filled d shell can absorb light far below this gap.", "Coordinates of k are in the reciprocal axes of the conventional cell.", "The remaining notes are on the crystal's structure and ground state.", "r²SCAN+U can choose the wrong magnetic order, or give one to a crystal that really has none."], "values": {"band_gap_eV": 4.26, "gap_type": "indirect", "valence_top_at": "zone-boundary point k = (0, 0.5, 0)", "conduction_bottom_at": "Γ", "least_direct_gap_eV": 4.29, "least_direct_gap_at": "Γ", "sizes_of_the_largest_moments_within_atomic_spheres_μB": {"Cr": 3.06}}, "structure": {"cell": {"a": 5.649, "b": 6.592, "c": 9.251, "alpha": 109.32, "beta": 102.17, "gamma": 98.69}, "sites": [["Sr", "2i", 0.2341, 0.2033, 0.4415], ["Mg", "2i", 0.5052, 0.4187, 0.1485], ["Cr", "2i", 0.1392, 0.8537, 0.0441], ["P", "2i", 0.1165, 0.5781, 0.2614], ["P", "2i", 0.3402, 0.0246, 0.7951], ["O", "2i", 0.121, 0.9311, 0.8486], ["O", "2i", 0.1303, 0.411, 0.0997], ["O", "2i", 0.1352, 0.4777, 0.7043], ["O", "2i", 0.1593, 0.8086, 0.2539], ["O", "2i", 0.2488, 0.9895, 0.6208], ["O", "2i", 0.3407, 0.5581, 0.3797], ["O", "2i", 0.4544, 0.1069, 0.1773], ["O", "2i", 0.4554, 0.2731, 0.904]], "relaxed_in": "r²SCAN+U (U = 1 eV on Cr)", "starting_structure": "a calculated one from the Materials Project"}, "ground_state": {"method": "r²SCAN+U", "program": "dft", "energy_above_hull_meV_per_atom": 30, "band_gap_eV": 2.63, "magnetic_order": "antiferromagnetic"}, "run_times": {"this_property": ["HSE06 single point with band energies (26 atoms, 30 k-points, bands at 6 k-points, spin-polarised): 1.7 min on 16 vCPUs (AMD EPYC)."]}}